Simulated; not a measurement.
{"formula": "Fe2NiRuP2", "space_group": "Pmc2_1", "property": "relaxed structure and formation energy", "method": {"name": "r²SCAN", "program": "dft", "known_error": "On magnetic metals in our tests, it missed measured formation enthalpies by 0.08 eV per atom and volumes by 2% on average. Its competing phases and elements may have used any of our builds. Put on one zero, their energies agreed within 0.13 meV per atom in nine of ten, but about one magnetic run in fifty ended in another state."}, "notes": ["A learned potential took the relaxation's first steps, and DFT finished it. No distortion of lower symmetry was looked for, except any that an order of spins or orbitals brings, so the crystal may be unstable against one.", "The hull is built from a list of measured and predicted phases of these elements, in the same method. Most of those were relaxed by a learned potential and then loosely by DFT, which in a few left the potential's cell as it was.", "In our tests the cohesive energies of 22 transition metals missed by 0.4 eV per atom on average, and a compound carries its elements' errors in proportion.", "The states at the Fermi level are averaged over about 0.1 eV.", "A label such as Fe1 counts that element's sites, in the structure's order.", "Our list of phases has no other structure of this formula, so none was compared.", "r²SCAN puts the magnetic metals Cr, Fe and Co too low in energy beside many of their compounds, so one that has been made can seem unstable, most of all where that element is among its competing phases. In our tests, the formation energies of CoSb, Co₂P, Zr₂Co, HfCo₂, FeGe, FeSi and Cr₃Si lay about 0.1 to 0.2 eV per atom above measured ones, but those of Pt's alloys with Cr or Fe (CrPt₃, FePt, FePt₃ and Fe₃Pt) lay about as far below.", "r²SCAN can give a metal moments that are too large, or that the real one lacks, and can choose the wrong order."], "values": {"formation_energy_eV_per_atom": -0.438, "energy_above_hull_meV_per_atom": 22, "cohesive_energy_eV_per_atom": 4.95, "band_gap_eV": 0.0, "states_at_fermi_level_per_eV_per_atom": 0.4, "unenhanced_sommerfeld_coefficient_mJ_per_K2_per_mol_of_atoms": 0.94, "density_g_per_cm3": 8.12, "volume_Å3_per_atom": 11.36, "magnetic_order": "ferromagnetic", "kind_of_order_is_decided_in_this_method": true, "net_moment_μB_per_formula_unit": 3.43, "dimensions_of_bonding": 3, "is_polar": true, "nearest_neighbours_Å": {"Fe–P": 2.16, "Ni–P": 2.21, "Ru–P": 2.31}, "neighbours": {"Fe1": "5 P (1 at 2.29, 2 at 2.48 and 2 at 2.52 Å), 4 Fe (2 at 2.63 and 2 at 2.73 Å), 2 Ni at 2.67 and 2.79 Å and 2 Ru at 2.86 Å", "Fe2": "4 P (1 at 2.16, 1 at 2.19 and 2 at 2.24 Å), 2 Ni at 2.55 Å, 4 Fe (2 at 2.63 and 2 at 2.73 Å) and 2 Ru at 2.72 and 2.78 Å [FeP₄ tetrahedron, angles 100 to 114°]", "Ni": "4 P (1 at 2.21, 1 at 2.24 and 2 at 2.27 Å), 4 Fe (2 at 2.55, 1 at 2.67 and 1 at 2.79 Å) and 4 Ru (2 at 2.70 and 2 at 2.71 Å) [NiP₄ tetrahedron, angles 100 to 117°]", "Ru": "5 P (1 at 2.31, 2 at 2.43 and 2 at 2.67 Å), 4 Ni (2 at 2.70 and 2 at 2.71 Å), 4 Fe (1 at 2.72, 1 at 2.78 and 2 at 2.86 Å) and 2 Ru at 3.14 Å", "P1": "2 Ni at 2.21 and 2.24 Å, 3 Fe (2 at 2.24 and 1 at 2.29 Å) and 4 Ru (2 at 2.43 and 2 at 2.67 Å)", "P2": "6 Fe (2 at 2.16 to 2.19 and 4 at 2.48 to 2.52 Å), 2 Ni at 2.27 Å and 1 Ru at 2.31 Å"}, "shortest_distances_of_other_pairs_Å": {"Ni–Ni": 3.57}, "lowest_mixture_of_other_formulas": [{"formula": "NiRuP", "space_group": "F-43m", "share_of_atoms": 0.5, "formation_energy_eV_per_atom": -0.594, "structure_is_from": "Alexandria"}, {"formula": "Fe3P", "space_group": "I-4", "share_of_atoms": 0.333, "formation_energy_eV_per_atom": -0.264, "structure_is_from": "the Materials Project"}, {"formula": "FeP", "space_group": "Pnma", "share_of_atoms": 0.167, "formation_energy_eV_per_atom": -0.45, "structure_is_from": "the Materials Project"}], "energy_above_that_mixture_meV_per_atom": 22}, "structure": {"cell": {"a": 3.569, "b": 6.604, "c": 5.783}, "sites": [["Fe", "2a", 0, 0.0739, 0], ["Fe", "2b", 0.5, 0.1815, 0.335], ["Ni", "2a", 0, 0.3194, 0.6068], ["Ru", "2b", 0.5, 0.408, 0.9427], ["P", "2a", 0, 0.3612, 0.2224], ["P", "2b", 0.5, 0.1254, 0.7081]], "relaxed_in": "r²SCAN", "before_relaxation": {"source": "a calculated one from the Open Quantum Materials Database", "space_group": "Pmc2_1", "cell": {"a": 3.608, "b": 6.654, "c": 5.715}, "sites": [["Fe", "2a", 0, 0.0784, 0], ["Fe", "2b", 0.5, 0.1827, 0.3307], ["Ni", "2a", 0, 0.3146, 0.6087], ["Ru", "2b", 0.5, 0.4116, 0.9409], ["P", "2a", 0, 0.3603, 0.2202], ["P", "2b", 0.5, 0.1212, 0.7083]]}}, "notes_on_the_results": {"notes": ["Through its 5 P, Fe1 shares edges with 8 Fe, 2 Ni and 2 Ru, and corners with 6 Fe (Fe–P–Fe 134 to 140°), 6 Ni and 4 Ru. Through its 4 P, Fe2 shares edges with 4 Fe, 2 Ni and 2 Ru, and corners with 6 Fe (Fe–P–Fe 106 to 134°), 4 Ni and 6 Ru. Through its 4 P, Ni shares edges with 4 Fe and 4 Ru, and corners with 10 Fe, 4 Ni (Ni–P–Ni 103 to 115°) and 2 Ru. Through its 5 P, Ru shares edges with 4 Fe, 4 Ni and 4 Ru, and corners with 10 Fe, 2 Ni and 4 Ru (Ru–P–Ru 137°).", "The formation energy is relative to ferromagnetic bcc Fe, ferromagnetic fcc Ni, hcp Ru and black P (measured enthalpies usually start from red P or else from white P, which lies higher)."]}, "run_times": {"relaxation_and_ground_state": ["The learned potential PET-OMat, first guess at the structure, which DFT may not use (12 atoms): 8 s on 4 vCPUs (AMD EPYC).", "r²SCAN single point, 2 runs (12 atoms): 22 s (320 k-points, light settings) and 23 s (72 k-points, spin-polarised) on 4 vCPUs (AMD EPYC).", "r²SCAN single point, 28 runs (spin-polarised): from 12 s (12 atoms, 320 k-points, light settings) to 78 s (24 atoms, 192 k-points, light settings) on 16 vCPUs (AMD EPYC), summing to 15 min.", "r²SCAN relaxation, 5 runs (spin-polarised): from 33 s (12 atoms, 280 k-points, 6 steps) to 97 s (24 atoms, 160 k-points, 8 steps) on 16 vCPUs (AMD EPYC), summing to 4.3 min.", "r²SCAN single point (12 atoms, 320 k-points, spin-polarised, light settings): 2.3 min on 16 vCPUs (AMD EPYC).", "r²SCAN single point with band energies (12 atoms, 660 k-points, bands at 282 k-points, spin-polarised): 54 s on 16 vCPUs (AMD EPYC).", "Together these used 6.0 vCPU-hours."]}}